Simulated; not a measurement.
{"formula": "Sr2ZnF6", "space_group": "P2_1/c", "property": "refractive index and optical absorption", "method": {"name": "r²SCAN by independent particles, moved to HSE06's gap, without excitons, local fields, phonons or spin–orbit coupling", "program": "dft", "known_error": "In our tests on 54 crystals with direct gaps over 1.2 eV, it missed the refractive index measured below the gap by 3% on average, while Abbe numbers were about a quarter too high, and absorption near the edge was often only half the measured."}, "notes": ["The onsets rest on HSE06's gap, which is too narrow in such halides, and leave out excitons, which lower a real edge and so take back part of that error. In our tests on five, that gap lay from 1.5 eV under the measured edge of absorption to 0.3 above it.", "The remaining notes are on the crystal's structure and ground state.", "The gap of a halide in r²SCAN is typically 25 to 35% too narrow, by our tests."], "values": {"refractive_index_at_long_wavelengths": 1.46, "electronic_permittivity": 2.14, "refractive_index_at_589_nm": 1.47, "refractive_index_at_589_nm_by_polarisation": {"at 23° from c": 1.46, "at 55° from a": 1.47, "along b": 1.48}, "birefringence_at_long_wavelengths": 0.017, "birefringence_at_589_nm": 0.018, "abbe_number": 100, "onset_of_direct_absorption_at_1_per_μm_eV": 9.0, "onset_above_band_gap_eV": 1.22, "onset_of_direct_absorption_at_10_per_μm_eV": 9.43, "direct_absorption_at_589_nm_per_μm": 0, "efficiency_of_an_ideal_solar_cell_0.5_μm_thick_by_direct_absorption_percent": 0.0}, "structure": {"cell": {"a": 5.382, "b": 6.508, "c": 9, "beta": 122.34}, "sites": [["Sr", "4e", 0.281, 0.1032, 0.7403], ["Zn", "2a", 0, 0, 0], ["F", "4e", 0.128, 0.0445, 0.2481], ["F", "4e", 0.2017, 0.7148, 0.0631], ["F", "4e", 0.3653, 0.1487, 0.0508]], "relaxed_in": "r²SCAN", "starting_structure": "a calculated one from the Alexandria database"}, "ground_state": {"method": "r²SCAN", "program": "dft", "energy_above_hull_meV_per_atom": 50, "magnetic_order": "none"}, "notes_on_the_results": {"notes": ["Every transition is moved up by 1.66 eV, which makes the least direct gap 7.78 eV, as in HSE06. That is also its band gap.", "The transition across r²SCAN's least direct gap, at Γ, is forbidden or nearly so: its Kane energy 2|p|²/m is under 0.01 eV. The first transition at that point whose mean Kane energy is 1 eV or more lies 1.22 eV higher.", "Direct absorption that is under 1 per μm, but can still matter in a thick piece, begins at the least direct gap of 7.78 eV.", "Some polarisation reaches 1 per μm at 8.98 eV, and at 9.09 eV all of them do, a spread of 0.12 eV. The first polarisation lies at 24° from c and the last along b, 90° apart.", "Up to 15 eV, the mean ε₂, smoothed by 0.1 eV, has peaks of 1.5 at 11.3 eV, 2.6 at 13.2 eV and 2.0 at 14.6 eV."]}, "run_times": {"this_property": ["HSE06 single point with band energies (18 atoms, 24 k-points, bands at 4 k-points): 16 s on 16 vCPUs (AMD EPYC).", "r²SCAN single point with independent-particle optics (18 atoms, 72 k-points, 36-point k-mesh for the optics, 155 bands, k·p interpolation between the k-points): 78 s on 4 vCPUs (AMD EPYC).", "r²SCAN single point with independent-particle optics (18 atoms, 72 k-points, 1 k-point for the optics, 59 empty bands): 25 s on 4 vCPUs (AMD EPYC).", "Together these used 11 vCPU-minutes."]}}